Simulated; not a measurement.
{"formula": "Cs4PuO5", "space_group": "I4", "property": "orbital make-up of the electronic states", "method": {"name": "r²SCAN+U (U = 1 eV on Pu), with Löwdin's projections of the states", "program": "dft", "known_error": "We haven't tested it with a U on an f shell, and without a U another choice of orbitals often changes a share by 10 to 60% of itself, and typically moves a centre by 0.1 eV, or by 0.3 for an early metal's d and 0.7 for a metal's p."}, "notes": ["The DFT code projects the states on free atoms' orbitals, made orthogonal by Löwdin's method, and our own script averages over energy, so counts and shares are approximate.", "A shell's centre is the mean energy of the middle 80% of its filled states, over all its element's atoms, and its marks are the means around their 10% and 90% points. Its count includes its share of the bonds, so a formally empty shell has one too.", "What a shell has below the lowest energy that is counted, as in the 2s bands of N, O and F, is left out, so its count can be short.", "Energies are from the valence-band top, and states are counted down to −12 eV, or −17 for Cs 5p. A shell may have gaps between its marks, so its centre is a mean and needn't be a level. Weight in a distant band can pull a mark far out, and the centre too.", "The U lowers the filled states of the shell that it acts on and raises the empty ones, so these figures depend on its size.", "In reality the 5f states of Pu are much changed by spin–orbit coupling and by correlation, which are left out, so their figures are only a rough guide.", "The shares of the highest filled and the lowest empty state are means over any states that are degenerate with them. Those within 0.3 eV can differ, since a flatter band nearby can outweigh that state.", "The rest of the states lies in shells that aren't named, such as most elements' outer s, or in no orbital, as between the atoms. Most metals' empty p shells aren't projected on, so their neighbours' counts and shares take in part of that weight.", "The empty d shell of Cs isn't projected on, so the other atoms' shares take in part of that weight.", "The d shell of Pu is wide enough to take in part of the neighbours' states, so its weight in the filled states can be too high.", "These states are calculated without spin–orbit coupling, which would split Cs 5p.", "The remaining notes are on the crystal's structure and ground state.", "r²SCAN+U can choose the wrong magnetic order, or give one to a crystal that really has none."], "caution": "The crystal's structure or ground state is in some doubt; see the notes after the results.", "structure": {"cell": {"a": 8.95, "c": 6.069}, "sites": [["Cs", "8c", 0.0945, 0.2976, 0], ["Pu", "2a", 0, 0, 0.474], ["O", "2a", 0, 0, 0.1329], ["O", "8c", 0.0735, 0.21, 0.5012]], "relaxed_in": "r²SCAN+U (U = 1 eV on Pu)", "starting_structure": "a calculated one from the Alexandria database"}, "values": {"filled_shells": {"Cs 5p": {"electrons_per_atom": 5.9, "centre_eV": -8.12, "lower_mark_eV": -8.8, "upper_mark_eV": -7.5}, "Pu 6d": {"electrons_per_atom": 1.7, "centre_eV": -2.9, "lower_mark_eV": -6.1, "upper_mark_eV": -2.0}, "Pu 5f": {"electrons_per_atom": 4.7, "centre_eV": -1.87, "lower_mark_eV": -2.8, "upper_mark_eV": -0.4}, "O 2p": {"electrons_per_atom": 4.8, "centre_eV": -1.98, "lower_mark_eV": -3.2, "upper_mark_eV": -0.7}}, "shares_within_0.3_eV_of_the_valence_band_top_percent": {"Pu 5f": 50, "O 2p": 35, "Pu 6d": 5, "the rest": 10}, "shares_within_0.3_eV_of_the_conduction_band_bottom_percent": {"Pu 5f": 77, "O 2p": 19, "the rest": 4}, "shares_of_the_highest_filled_state_percent": {"Pu 5f": 50, "O 2p": 35, "Pu 6d": 5, "the rest": 10}, "shares_of_the_lowest_empty_state_percent": {"Pu 5f": 73, "O 2p": 22, "the rest": 5}}, "ground_state": {"method": "r²SCAN+U", "program": "dft", "energy_above_hull_meV_per_atom": 11, "magnetic_order": "antiferromagnetic"}, "notes_on_the_results": {"notes": ["The highest energy at which Cs 5p holds most of the states is −7.49 eV, and the next band begins 3.90 eV above that.", "The remaining notes are on the crystal's structure and ground state.", "The ground state's moments on plutonium are the spins alone, without the orbital moments that spin–orbit coupling brings. The real moments on plutonium, and their order, may be quite different, or they may vanish.", "The electrons with a U may settle in several states, and this is the lowest that a search found in this cell."]}, "run_times": {"this_property": ["r²SCAN+U single point with density of states (20 atoms, 48 k-points, 486-point k-mesh for the density of states, spin-polarised): 2.6 min on 16 vCPUs (AMD EPYC)."]}}